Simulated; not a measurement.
{"property": "core-level binding energies and their shifts (XPS)", "surface": "bare monoclinic ZrO₂(-111)", "species": "SF4 (sulfur tetrafluoride), after a reaction on the surface. It is split into F3S (bonded to the surface's O and Zr) and F (bonded to the surface's Zr). Within the adsorbate 1 S–F bond opened. Within the slab 1 Zr–O bond opened.", "structure_from": "r²SCAN+rVV10 in our DFT code relaxed it, after a search with a learned potential. That search was for the whole adsorbate and met this product on the way, so other products may lie lower, and the barrier to it wasn't calculated.", "series": ["Core levels of the products of the adsorption of fluorinating gases on bare monoclinic ZrO₂(-111), changing the gas", "Core levels of the products of the adsorption of compounds of S on bare monoclinic ZrO₂(-111), changing the ligands", "Core levels of the products of the adsorption of the compounds MF4 on bare monoclinic ZrO₂(-111), changing the central atom M", "Core levels of the products of the adsorption of SF4 on bare oxides, changing the oxide"], "slab": "The slab was cut from the bulk crystal, with 3 trilayers, of which the lowest is held. Its back is bare and relaxed. Here its cell has 72 O, 36 Zr, S and 4 F in all, on 1.33 nm², which makes 0.75 of the added species per nm².", "definition": "A binding energy is the energy that takes one electron out of that atom's core shell, with the other electrons relaxed and the nuclei held, as in the main line of an X-ray photoelectron spectrum (XPS). It counts from the clean face's vacuum level, with the substrate's own lines held where they are on the clean face, as spectra are aligned in practice. A measured spectrum counts from the sample's Fermi level, and so lies several eV lower, so it's the distances between the lines here, the substrate's included, that compare with one. A shift is this line less the other, so that a positive one is a higher binding energy. Its initial-state part is the change in the depth of the shell's Kohn–Sham level without a hole, and its final-state part is the rest, which is negative where the hole is better screened. Satellites, multiplets and vibrations are left out.", "method": "Plane-wave PAW DFT in VASP 6.6.1, in r²SCAN, HSE06 and PBEsol, all on that one structure, with a cutoff of 450 eV, real-space projectors, Gaussian smearing of 0.05 eV, the Γ point, and the Coulomb kernel cut off across the vacuum. The PAW files are O, Zr_sv, S_GW and F. Each energy is the difference of two self-consistent total energies, with and without the hole (ΔSCF). The hole is spherical and has no spin, and the rest of the core is frozen. The runs have no spin. The electron leaves the slab. Our own classical correction turns the thin slab, with a hole in every cell, into a thick solid with one hole. It treats the hole as a charge in a layered dielectric (after Komsa and Pasquarello, Phys. Rev. Lett. 110, 095505, 2013), whose permittivity is the slab's own answer to a field in r²SCAN. With a hole the bands' fillings are held, with few or no empty bands, so VASP's warnings of too few bands and of their order are expected. The energy is minimised until a step gains under 3 meV, or for at most 16 steps (twice, if those still gain over 30), in PBEsol from the ground state's orbitals, and then in each other functional from the last one's. That aims at the state which grows out of the ground state, though where the hole pulls an empty level down, electrons can drift into it. Charges are Bader's, from critic2, and count the hole's own. They're only a rough guide to a shift, since a hole makes its atom's basin swell, and the border between two atoms of one element moves easily. So a species' gain of Bader electrons overstates what the hole draws from the slab, most of all where its atom is bonded to the surface. A bond here is a distance within about 0.4 Å of the sum of two covalent radii.", "scale": "The calculation gives only differences, so each functional is made to match one measured line of each element, which no shift depends on: S 2p3/2 at 170.2 eV in H2S gas (as given by Jolly, 1980); F 1s at 694.31 eV in HF gas (as given by Beach, 1985); Zr 3d5/2 at 178.8 eV from the Fermi level in zirconium (as given by the X-Ray Data Booklet), with HSE06 made to match r²SCAN on ZrCl4 gas instead; O 1s at 539.9 eV in H2O gas (as given by Ozaki et al., 2016). ", "known_errors": "Our lab check was on OH, water and small molecules on oxides, half of them on TiO₂. r²SCAN missed 14 measured shifts between two lines of one element in one sample by 0.30 eV on average, or 11% of their mean size (HSE06 by 0.31 eV and PBEsol by 0.29 eV), and by 1.1 at most, and had the right sign in 14 of the 14 of 0.2 eV or more. It missed 4 distances between lines of unlike elements by 0.34 eV on average, or 0.16% (HSE06 by 0.26 eV and PBEsol by 0.53 eV), and by 0.5 at most. That met our own marks. It had no case like this one, with such a species on this sort of substrate, so these values' errors may be larger. A transition metal's own line in a compound is less sure: r²SCAN missed 6 measured shifts of Ti, Cr, Fe and Co between gases by 0.45 eV on average, or 18% (HSE06 by 0.30 eV). The scale of Zr is set in a metallic crystal, and carries over to other materials less well. On such scales r²SCAN's binding energies of gases were off from measurements by -0.1 to +0.1 eV for Sn, -1.2 to -0.3 eV for Ti, -1.1 to -0.3 eV for Cr, +0.3 to +0.4 eV for Fe and +0.2 to +0.9 eV for Co (at most 0.3%), and no other element was tested. A distance between such a line and another element's has that error too, and shifts between like compounds should be surer. On the molecules by which we chose the PAW files, r²SCAN's shifts differed on average from those of all-electron PySCF, whose whole core relaxes, by 0.29 eV for S (6%; 6 molecules; 0.05 eV in the final-state part alone), 0.03 eV for F (3%; 8 molecules; 0.01 eV in the final-state part alone), 0.05 eV for Zr (2%; 4 molecules; 0.05 eV in the final-state part alone) and 0.03 eV for O (2%; 8 molecules; 0.05 eV in the final-state part alone). In tests on a few insulators and semiconductors, a line moved by 0.03 eV on average and 0.16 at most with the holes twice as far apart, at the same coverage (21 holes, in PBEsol); by 0.03 eV on average and 0.10 at most with a thicker slab (9 holes, in PBEsol); by 0.01 eV on average and 0.08 at most with a finer k-mesh (15 holes, in PBEsol); by 0.03 eV on average and 0.13 at most with a cutoff of 600 eV and exact projectors (9 holes, in r²SCAN). Between our thin slabs of one compound, the distance of the substrate's own lines from each other varies by up to about 0.4 eV (0.7 in SrTiO₃). No shift of a surface species from a free molecule was checked against measurements, and such a one also has the error of the face's vacuum level. The lines are for this coverage, and include the field of the species in the other cells. In three PBEsol tests outside metals, a quarter of the coverage moved a line by 0.14 to 0.37 eV, or 14 to 27% of the species' change to the vacuum level. A line also depends on its structure: bonds 0.02 Å shorter moved one molecule's Hf 4f by 0.22 eV.", "substrate": {"about": "Its own lines are of a hole on one atom near the clean slab's middle, which is only 4 Å under its outermost atoms, moved by their initial-state shifts to the mean of that element's atoms there.", "binding_energy_eV": {"Zr 3d5/2": {"r²SCAN": 186.73, "HSE06": 186.76, "PBEsol": 186.43}, "O 1s": {"r²SCAN": 535.15, "HSE06": 535.18, "PBEsol": 535.34}}, "standard_deviation_of_those_atoms'_levels_in_r²SCAN_eV": {"Zr": 0.09, "O": 0.29}, "electronic_permittivity_in_the_slab's_middle_in_r²SCAN": 4.8, "change_of_the_vacuum_level_from_the_clean_face's_in_r²SCAN_eV": 0.23}, "lines": [{"line": "S 2p3/2", "atom": "S1", "which_is": "S in F3S, bonded to 3 F, and to O of the surface", "atoms_like_it_with_itself": 1, "bond_lengths_ang": {"F": [1.56, 1.81, 1.86], "surface O": [1.52]}, "height_over_the_clean_face's_outermost_heavy_atom_ang": 1.3, "doubt": "Its energy was slow to settle, probably as electrons drifted into a level that the hole pulls down. So every functional's value may include some or all of that transfer, and a measured line may be split, or lie higher. ", "binding_energy_eV": {"r²SCAN": 174.45, "HSE06": 174.96, "PBEsol": 174.09}, "shifts": [{"from": "free SF4's S bonded to 4 F", "eV": {"r²SCAN": -2.95, "HSE06": -2.79, "PBEsol": -2.96}, "initial-state_part_in_r²SCAN_eV": -0.72, "final-state_part_in_r²SCAN_eV": -2.23}], "in_r²SCAN": {"bader_charge_without_and_with_the_hole_e": [2.48, 2.02], "species'_gain_of_bader_electrons_with_the_hole": 0.81, "correction_for_the_hole's_images_already_included_eV": 2.38}}, {"line": "F 1s", "atom": "F2", "which_is": "F, bonded to Zr of the surface", "atoms_like_it_with_itself": 1, "bond_lengths_ang": {"surface Zr": [1.93]}, "height_over_the_clean_face's_outermost_heavy_atom_ang": 0.6, "binding_energy_eV": {"r²SCAN": 689.1, "HSE06": 689.04, "PBEsol": 689.13}, "shifts": [{"from": "free SF4's F bonded to S (the mean of 4 such atoms, at 693.94 eV in r²SCAN, which lie from 692.80 to 695.08)", "eV": {"r²SCAN": -4.84, "HSE06": -4.88, "PBEsol": -4.76}, "initial-state_part_in_r²SCAN_eV": -2.91, "final-state_part_in_r²SCAN_eV": -1.93}], "in_r²SCAN": {"bader_charge_without_and_with_the_hole_e": [-0.72, 0.02], "species'_gain_of_bader_electrons_with_the_hole": 0.24, "correction_for_the_hole's_images_already_included_eV": 2.32}}, {"line": "F 1s", "atom": "F3", "which_is": "F in F3S, bonded to S, and to Zr of the surface", "atoms_like_it_with_itself": 1, "bond_lengths_ang": {"S": [1.86], "surface Zr": [2.29]}, "height_over_the_clean_face's_outermost_heavy_atom_ang": 1.1, "binding_energy_eV": {"r²SCAN": 690.48, "HSE06": 690.45, "PBEsol": 690.47}, "shifts": [{"from": "free SF4's F bonded to S (the mean of 4 such atoms, at 693.94 eV in r²SCAN, which lie from 692.80 to 695.08)", "eV": {"HSE06": -3.48, "PBEsol": -3.41}, "final-state_part_in_r²SCAN_eV": -2.21}], "in_r²SCAN": {"bader_charge_without_and_with_the_hole_e": [-0.66, 0.01], "species'_gain_of_bader_electrons_with_the_hole": 0.25, "correction_for_the_hole's_images_already_included_eV": 2.44}}, {"line": "F 1s", "atom": "F4", "which_is": "F in F3S, bonded to S, and to Zr of the surface", "atoms_like_it_with_itself": 1, "bond_lengths_ang": {"S": [1.81], "surface Zr": [2.29]}, "height_over_the_clean_face's_outermost_heavy_atom_ang": 1.3, "binding_energy_eV": {"r²SCAN": 690.89, "HSE06": 690.86, "PBEsol": 690.87}, "shifts": [{"from": "free SF4's F bonded to S (the mean of 4 such atoms, at 693.94 eV in r²SCAN, which lie from 692.80 to 695.08)", "eV": {"HSE06": -3.06, "PBEsol": -3.02}, "initial-state_part_in_r²SCAN_eV": -0.81, "final-state_part_in_r²SCAN_eV": -2.23}], "in_r²SCAN": {"bader_charge_without_and_with_the_hole_e": [-0.64, 0.02], "species'_gain_of_bader_electrons_with_the_hole": 0.26, "correction_for_the_hole's_images_already_included_eV": 2.44}}, {"line": "F 1s", "atom": "F5", "which_is": "F in F3S, bonded to S", "atoms_like_it_with_itself": 1, "bond_lengths_ang": {"S": [1.56]}, "height_over_the_clean_face's_outermost_heavy_atom_ang": 2.2, "binding_energy_eV": {"r²SCAN": 692.7, "HSE06": 692.75, "PBEsol": 692.58}, "shifts": [{"from": "free SF4's F bonded to S (the mean of 4 such atoms, at 693.94 eV in r²SCAN, which lie from 692.80 to 695.08)", "eV": {"HSE06": -1.17, "PBEsol": -1.31}, "initial-state_part_in_r²SCAN_eV": 0.52, "final-state_part_in_r²SCAN_eV": -1.76}], "in_r²SCAN": {"bader_charge_without_and_with_the_hole_e": [-0.66, 0.04], "species'_gain_of_bader_electrons_with_the_hole": 0.37, "correction_for_the_hole's_images_already_included_eV": 2.54}}, {"line": "Zr 3d5/2", "atom": "Zr6", "which_is": "surface Zr bonded to 6 O, and to F of the species", "atoms_like_it_with_itself": 3, "bond_lengths_ang": {"O": [2.0, 2.02, 2.04, 2.21, 2.22, 2.55], "species F": [2.29]}, "height_over_the_clean_face's_outermost_heavy_atom_ang": -0.9, "binding_energy_eV": {"r²SCAN": 186.81, "HSE06": 186.85, "PBEsol": 186.51}, "shifts": [{"from": "the substrate's own line", "eV": {"r²SCAN": 0.08, "HSE06": 0.09, "PBEsol": 0.09}, "initial-state_part_in_r²SCAN_eV": -0.09, "final-state_part_in_r²SCAN_eV": 0.17}], "in_r²SCAN": {"bader_charge_without_and_with_the_hole_e": [2.64, 2.7], "range_of_the_like_atoms'_initial-state_shifts_from_this_one_eV": [-0.06, 0.2], "correction_for_the_hole's_images_already_included_eV": 2.17}}, {"line": "O 1s", "atom": "O7", "which_is": "surface O bonded to 3 Zr, and to S of the species", "atoms_like_it_with_itself": 1, "bond_lengths_ang": {"Zr": [2.32, 2.55, 2.7], "species S": [1.52]}, "height_over_the_clean_face's_outermost_heavy_atom_ang": -0.2, "binding_energy_eV": {"r²SCAN": 538.47, "HSE06": 538.56, "PBEsol": 538.43}, "shifts": [{"from": "the substrate's own line", "eV": {"r²SCAN": 3.33, "HSE06": 3.38, "PBEsol": 3.09}, "initial-state_part_in_r²SCAN_eV": 2.27, "final-state_part_in_r²SCAN_eV": 1.06}], "in_r²SCAN": {"bader_charge_without_and_with_the_hole_e": [-1.36, -0.81], "correction_for_the_hole's_images_already_included_eV": 2.35}}], "agreement_of_the_functionals": {"shifts_whose_sign_they_agree_on": 6, "shifts_whose_sign_they_disagree_on": 0, "other_shifts_within_0.1_eV_of_zero_in_one_or_more": 1, "their_mean_span": "0.12 eV, or 4% of the shifts' mean size"}, "clean_face's_top_atoms'_binding_energies_in_r²SCAN_eV": ["O bonded to 2 Zr, 0.0 Å deep: 534.21", "Zr bonded to 6 O, 1.4 Å deep: 186.75", "O bonded to 3 Zr, 0.4 Å deep: 534.88", "Zr bonded to 7 O, 1.4 Å deep: 186.50", "O bonded to 4 Zr, 2.1 Å deep: 535.05", "O bonded to 3 Zr, 0.9 Å deep: 534.73", "O bonded to 3 Zr, 2.5 Å deep: 534.99"], "structure": {"about": "In Å, with z along the outward normal. The atoms with lines are numbered, and the rest of the species and the slab's nearest atoms follow.", "cell_ang": [[11.97, 0.0, 0.0], [-4.981, 11.115, 0.0], [0.0, 0.0, 21.0]], "atoms": ["S1 0.00 0.00 0.00", "F2 -2.94 0.95 -0.62", "F3 0.14 -1.85 -0.11", "F4 -0.34 1.77 0.01", "F5 -1.23 -0.22 0.93", "Zr6 0.37 2.21 -2.12", "O7 -0.58 -0.05 -1.41", "Zr -2.96 0.58 -2.51", "O 1.62 3.77 -2.19", "O 1.87 1.15 -1.26", "O 1.21 1.27 -3.72", "O -0.82 4.03 -1.74", "O -1.54 1.99 -3.22", "Zr -0.25 -2.15 -2.35", "O -2.25 -1.38 -3.05", "O -4.06 2.39 -2.70", "O -4.87 0.01 -2.45", "O 1.73 -1.41 -2.42", "O -1.53 -3.63 -1.71", "O 0.96 -3.80 -2.21", "Zr 2.90 0.29 -2.72", "Zr 0.35 5.56 -2.43"]}, "run_times": ["the ground state of a slab in VASP, in PBEsol and then r²SCAN and then HSE06, with its answer to a field (113 atoms): 2,226 s on 16 vCPUs (Intel Xeon).", "a core hole of a slab in VASP, in PBEsol and then r²SCAN and then HSE06, 7 runs (113 atoms): 1,665 to 3,208 s each on 16 vCPUs (AMD EPYC, Intel Xeon)."]}